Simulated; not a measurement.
{"formula": "YAl7N8", "space_group": "Cm", "property": "core-level binding energy in X-ray photoemission", "of": {"line": "N 1s"}, "method": {"name": "HSE06 without the valence electrons' spin–orbit coupling, with a core electron taken out of one atom in a supercell of 64 atoms, and the valence electrons relaxed (ΔSCF)", "program": "dft", "known_error": "In our tests without moments, this calculation in HSE06 missed 25 measured lines of B to Ti by 0.45 eV on average, mostly on the low side."}, "notes": ["The hole leaves the supercell charged. The DFT code adds 0.50 eV for its periodic images, with the electrons' permittivity of 4.6 to 4.7 that it gives in r²SCAN.", "Counted from the valence band's top, an energy tells as much of that top as of the atom's charge, and a spectrum that is counted from the Fermi level would lie higher.", "The sites of N are numbered as the structure lists them, and a value without a site is the mean over its atoms.", "The energies are the calculation's own, with no measured line to set their scale. In the supercell, the DFT code's search for a lower state of the electrons was off. Satellites, vibrations and surfaces are left out.", "The remaining notes are on the crystal's structure and ground state.", "The gap in r²SCAN is typically 20 to 30% too narrow, by our tests."], "structure": {"cell": {"a": 10.182, "b": 6.377, "c": 7.505, "beta": 132.21}, "sites": [["Y", "2a", 0, 0, 0], ["Al", "2a", 0.0957, 0, 0.6747], ["Al", "2a", 0.5066, 0, 0.017], ["Al", "2a", 0.5782, 0, 0.6701], ["Al", "4b", 0.2526, 0.2555, 0.5069], ["Al", "4b", 0.3453, 0.2474, 0.1841], ["N", "2a", 0.219, 0, 0.0078], ["N", "2a", 0.285, 0, 0.6752], ["N", "2a", 0.7011, 0, 0.0124], ["N", "2a", 0.7467, 0, 0.6391], ["N", "4b", 0.0348, 0.2706, 0.1953], ["N", "4b", 0.4445, 0.2547, 0.5126]], "relaxed_in": "r²SCAN", "starting_structure": "an ordered model of a disordered alloy, made by putting other elements into a structure from the Materials Project or the Crystallography Open Database and relaxing it with the learned potential PET-OMat"}, "values": {"binding_energy_from_the_valence_band_top_eV": 393.88, "binding_energy_from_the_valence_band_top_by_site_eV": {"N1": 393.71, "N2": 394.25, "N3": 394.29, "N4": 393.41, "N5": 393.5, "N6": 394.18}, "counted_from": "the valence band's top"}, "ground_state": {"method": "r²SCAN", "program": "dft", "energy_above_hull_meV_per_atom": 152, "magnetic_order": "none"}, "notes_on_the_results": {"notes": ["The same calculation in plain r²SCAN gives a mean of 394.97 eV. Part of that difference is the core's own, and alike in all of the element's crystals."]}, "run_times": {"this_property": ["HSE06 single point (16 atoms, 32 k-points): 14 s on 16 vCPUs (AMD EPYC).", "r²SCAN DFPT permittivity and Born charges with their ground state (16 atoms, 45 k-points, further k-points of its own for the field's response): 10 s on 16 vCPUs (AMD EPYC).", "pydefect, image-charge correction: 2 s on 4 vCPUs (Intel Xeon).", "HSE06 ΔSCF core-level binding energy from a ground state and a spin-polarised core-hole run, 6 runs (64 atoms, 8 k-points): 9.2 to 22 min each on 16 vCPUs (AMD EPYC), summing to 90 min.", "r²SCAN single point (16 atoms, 32 k-points): 8 s on 4 vCPUs (AMD EPYC).", "r²SCAN ΔSCF core-level binding energy from a ground state and a spin-polarised core-hole run, 6 runs (64 atoms, 8 k-points): 44 to 58 s each on 16 vCPUs (AMD EPYC), summing to 4.8 min.", "Together these used 25 vCPU-hours."]}}